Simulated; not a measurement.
{"formula": "Ba4Hf3O10", "space_group": "I4/mmm", "property": "point defect", "of": {"defect": "F on O's site", "site": ["O", "4e", 0, 0, 0.2082]}, "method": {"name": "HSE06 supercell at one k-point, with the atoms held where r²SCAN left them after a search in PBEsol, and corrected for its size", "program": "VASP 6.6.1, with our DFT code for the band gap and the permittivities, and pydefect 0.10.1 for the correction", "known_error": "Twenty donors' levels were 0.13 eV from measured ones on average, but the eight deeper than 0.1 eV were 0.3 off and the worst 1.2."}, "notes": ["Only the nearest neighbours are listed, so longer bonds may be left out.", "The remaining notes are on the crystal's structure and ground state.", "The gap in r²SCAN is typically 20 to 30% too narrow, by our tests."], "caution": "Some of these results are doubtful; see the notes after them.", "structure": {"cell": {"a": 4.175, "c": 30.163}, "sites": [["Ba", "4e", 0, 0, 0.2963], ["Ba", "4e", 0, 0, 0.4312], ["Hf", "2a", 0, 0, 0], ["Hf", "4e", 0, 0, 0.1394], ["O", "4c", 0, 0.5, 0], ["O", "4e", 0, 0, 0.0693], ["O", "4e", 0, 0, 0.2082], ["O", "8g", 0, 0.5, 0.1386]], "relaxed_in": "r²SCAN", "starting_structure": "a calculated one from the Alexandria database"}, "values": {"host_band_gap_eV": 5.19, "stable_charges": [1, 0], "transition_levels": [{"charges": "+1/0", "above_valence_band_eV": null, "below_conduction_band_eV": null}]}, "ground_state": {"method": "r²SCAN", "program": "our DFT code", "energy_above_hull_meV_per_atom": 0, "magnetic_order": "none"}, "notes_on_the_results": {"notes": ["Charges from +1 to −1 were calculated, in a supercell of 85 atoms whose images lie 9.3 Å apart. There, at one mean-value k-point, away from Γ, VASP relaxed nine defect structures with PBEsol, and then, with r²SCAN, the best at each charge that the defect held. A relaxation stops, often at its first step in the second functional, once it is predicted to gain under 4 meV more in the first or 8 meV in the second, and that gain is counted. One that runs out of steps may have up to 50 meV left. The size correction (after Kumagai and Oba) uses a static permittivity of 24 to 35 by axis. Of three sites it is on the one that is lowest at a charge of +1, by 0.24 and 0.37 eV in PBEsol. Its other charges were started only there, and on another site its levels may differ. Of the four sites that O has, only three were calculated.", "VASP then ran HSE06 on three of the defect's structures and on the perfect cell, with the atoms held. Those are the states that were stable in r²SCAN or might become so, and the hybrid hasn't tested any other charge. The valence-band top is the perfect cell's highest level, moved by r²SCAN's step from its k-point to the true top, and the gap of 5.2 eV is HSE06's by our DFT code. These values leave out spin–orbit coupling, which narrows the ground state's gap by 0.04 eV.", "A carrier is widely spread in the hybrid. In so small a cell its exchange with itself and the size correction then make its level too deep, so that isn't settled.", "A charge of −1 isn't counted, since its last carriers are probably the band's own, which only so small a cell holds near the defect.", "As the Fermi level rises through the gap, the defect's charge seems to go from +1 to 0, then −1. (+1/0) isn't settled, and came out 5.09 eV above the valence-band top and 0.10 eV below the conduction-band bottom. (0/−1) isn't settled, and came out 5.13 eV above the valence-band top and 0.06 eV below the conduction-band bottom.", "Counting from the valence-band top, the study from r²SCAN's energies, in the same gap, has (+1/0) shallow, under 0.01 eV from the conduction-band bottom by a hydrogen-like model.", "At a charge of +1, it has 1 Hf at 2.27 Å and 5 Ba at 2.71 to 3.03 Å, where O had 1 Hf at 2.08 Å and 5 Ba at 2.66 to 2.96 Å. At a charge of 0, with one unpaired electron, it has 1 Hf at 2.26 Å and 5 Ba at 2.69 to 3.03 Å, where O had 1 Hf at 2.08 Å and 5 Ba at 2.66 to 2.96 Å. At a charge of −1, it has 1 Hf at 2.24 Å and 5 Ba at 2.69 to 3.02 Å, where O had 1 Hf at 2.08 Å and 5 Ba at 2.66 to 2.96 Å.", "At a charge of 0 and −1 a carrier has a wide orbital, which in so small a cell gains up to 0.10 eV too much by exchange with itself, so it may be bound that much less.", "At a charge of −1 the extra electrons spread widely from each of the search's usual starting structures that settled in PBEsol, whose conduction band lies too low. So three distorted starting structures were relaxed again at a k-point where that band lies 0.46 eV higher. None gave a settled structure with those electrons localised in the gap. A DX centre isn't ruled out.", "HSE06 often makes so wide a gap too narrow, by a few tenths of an eV or, in the widest, by over 2 eV, so levels may lie further from one edge or both than is given, and one just inside the true gap may be missed."]}, "run_times": {"this_property": ["Our DFT code, r²SCAN single point (17 atoms, 49 k-points): 12 s on 4 vCPUs (AMD EPYC).", "Our DFT code, HSE06 single point with band energies (17 atoms, 25 k-points, bands at 3 k-points): 51 s on 16 vCPUs (AMD EPYC).", "Our DFT code, r²SCAN single point with band energies (17 atoms, 81 k-points, bands at 4 k-points): 15 s on 4 vCPUs (AMD EPYC).", "Our DFT code, r²SCAN DFPT Γ-point phonons, permittivity and Born charges with their ground state (17 atoms, 49 k-points, further k-points of its own for the field's response): 48 s on 16 vCPUs (AMD EPYC).", "pydefect, finite-size charge corrections, 12 runs: 2 to 3 s each on 4 vCPUs (AMD EPYC), summing to 27 s.", "Its runs, timed or not, include those on the perfect crystal, and the semilocal search for the defect's structures."]}}